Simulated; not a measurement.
{"material": "amorphous SiO₂/largely crystalline HfO₂ with an oxide layer of 50% La and 50% Nb, at 10.9×10¹⁴ cations/cm²", "family": "thinner and thicker dipole layers between amorphous silica and largely crystalline hafnia", "design": {"dopant": "La", "codopant": "Nb", "share": 50, "cations": 12}, "added_cations_1e14_per_cm2": {"La": 5.44, "Nb": 5.44}, "method": "Learned potentials made this structure. NEP89 quenched the two films, and PET-MAD relaxed them, and then, with every mass set to 25 u, melted the middle of the stack at 5000 K, held it at 3200 K for 4.5 ps, cooled it to 1400 K in 9 ps and then to 100 K, and relaxed it. r²SCAN at 500 eV (PAW, Γ point, dipole correction) then relaxed it for up to 12 steps, towards 0.12 eV/Å. Atoms tagged 0 stayed where the potentials put them, and those tagged 2 moved as one body. The undoped stacks' and crystalline oxides' values were calculated beforehand in the DFT code, with the same PAW files. A threshold shift is the vacuum step of a blank, which is the same stack with a layer of HfO₂, less this stack's. The blank's layer has as many cations as this one. What HSE06 adds to the blank is taken from a blank with eight. No cell was tested for whether bonds still join the silica to the hafnia.", "check_against_measurements": "At this dose the method failed its check. With La, Al and Y, mean shifts from the blank were 0.37 V off, where predicting no shift gives 0.29, though the three came out in the measured order. From the stack with no layer, which wasn't the check's zero, they were 0.20 V off. The measured values were interpolated or scaled from other doses, and the other elements and quantities are unchecked at this one. Measured with La alone, in other stacks: −55 mV for each 10¹⁴/cm² (Suarez-Segovia et al., IEEE Electron Device Letters), and −0.35 V from a cap of unknown dose (Sato et al., VLSI Symposium 2008). No measured shift was compared for Nb.", "limits": "There is no silicon channel, gate metal or fixed charge, and the layer was put at the interface by hand. The potentials have no explicit long-range electrostatics. PET-MAD's energies favour large dipoles more than r²SCAN's do, so it probably exaggerates differences between layers. The slab's free faces can set its gap. The melt's height is fixed by an assumed volume for each oxide, which the added thickness mostly repeats.", "note": "This is one small glass. Its step scatters from glass to glass by 0.6 to 1.2 V, depending on the layer, so only the mean of many is a prediction. A state's shares are as the DFT code divides it among the atoms, and another division would give other shares.", "zero_of_the_shifts": "The blank only adds HfO₂ to HfO₂, which should shift nothing, yet its vacuum step lies 0.41 ± 0.05 V from that of the stack with no layer, for an unknown cause. So the zero of these shifts is unsure by about that much, and those from the blank were mostly more negative than the measured ones.", "threshold_shift_of_all_cells_V": {"mean": -0.447, "standard_error": 0.075, "cells": 128, "mean_from_the_stack_with_no_layer": -0.037}, "r2SCAN": {"vacuum_step_hafnia_less_silica_eV": -0.721, "slab_gap_eV": 3.369, "highest_filled_state_shares": {"O": 0.95, "Si": 0.0, "Hf": 0.05, "La": 0.0, "Nb": 0.0}, "lowest_empty_state_shares": {"O": 0.3, "Si": 0.01, "Hf": 0.01, "La": 0.02, "Nb": 0.66}, "threshold_shift_V": -1.073, "largest_force_left_eV_per_angstrom": 0.1, "dopants": {"La": {"effective_coordination_number": 5.54, "oxygen_bond_angstrom": 2.439, "share_of_its_oxygens_on_Si": 0.24, "share_of_its_oxygens_on_Hf": 0.48}, "Nb": {"effective_coordination_number": 4.26, "oxygen_bond_angstrom": 1.905, "share_of_its_oxygens_on_Si": 0.14, "share_of_its_oxygens_on_Hf": 0.55}}, "Si_O_Si_bridges": 42, "oxygens_on_one_Si": 12, "O_O_bonds": 0}, "structure_from_the_learned_potentials": {"cell_angstrom": [10.5, 10.5, 32.0], "elements": "O O O O O O O O O O Si O O Si O Si O Si Si Si O O Si O Si Si O O O O O O O O O Si Si Si Si O O O O Si Si Si Si O O O O O O Si O Si Si Si O Si Si O O O Si O O O O O O O O O Hf O O Hf O O O O Hf Hf O Hf Hf O O O O O O O Hf Hf Hf O O O Hf O O O O Hf O O O O O Hf Hf O O O O Hf O O O Hf Hf O O Hf Hf O O O Hf O Hf O O Hf Hf O Hf O Hf O O O La O O O O O La O La O La O Nb Nb O O La Nb O Nb O Nb O O O O O O O Nb O O La O O O", "tags": "111111010110011001101100110001111110100000001100101011010100010101000000212212122222111121121111122112211112221212222211212122112222211111212211111111111111111111111111111111111111", "positions_angstrom": [[4.791, 4.64, 13.09], [2.265, 5.763, 12.969], [9.376, 10.23, 11.124], [1.288, 0.496, 10.318], [9.952, 4.341, 10.771], [8.813, 8.399, 14.346], [4.453, 9.65, 7.095], [10.325, 0.316, 13.405], [8.537, 1.467, 6.647], [8.844, 6.75, 11.202], [3.777, 5.695, 12.399], [7.376, 3.233, 5.334], [0.946, 4.693, 7.336], [3.438, 1.618, 12.839], [5.897, 0.06, 10.905], [6.876, 3.673, 9.257], [5.668, 2.308, 6.859], [6.069, 0.154, 12.518], [1.78, 2.037, 10.58], [7.638, 4.477, 6.375], [7.44, 4.698, 10.36], [6.972, 2.123, 9.751], [7.037, 1.801, 6.119], [3.736, 7.984, 9.154], [1.245, 10.21, 13.959], [10.386, 10.304, 9.852], [4.227, 7.091, 6.748], [0.634, 2.072, 6.927], [2.06, 8.692, 7.229], [9.97, 4.818, 18.069], [2.515, 0.334, 13.171], [3.955, 5.86, 10.778], [9.014, 2.316, 12.208], [1.002, 2.679, 11.858], [6.855, 6.771, 13.482], [10.15, 5.696, 7.359], [5.757, 7.69, 12.741], [1.544, 3.213, 7.665], [5.978, 0.838, 9.506], [6.539, 0.26, 5.742], [0.088, 8.867, 9.061], [5.784, 6.479, 8.724], [7.687, 3.846, 7.873], [4.573, 2.698, 7.985], [3.736, 5.889, 17.429], [4.804, 6.988, 9.935], [0.469, 8.68, 7.479], [9.09, 5.178, 6.234], [5.749, 7.631, 11.096], [5.279, 3.87, 8.899], [5.034, 1.283, 13.036], [10.352, 9.984, 6.703], [3.264, 1.979, 11.242], [9.102, 0.689, 12.436], [9.738, 0.863, 8.834], [10.149, 3.492, 12.101], [5.798, 6.813, 7.117], [8.907, 5.474, 10.287], [4.536, 1.378, 8.941], [9.944, 0.983, 7.233], [3.575, 8.362, 7.565], [5.74, 9.232, 13.173], [6.461, 5.6, 6.288], [9.914, 4.528, 13.324], [6.073, 9.755, 6.958], [7.595, 0.461, 12.963], [9.519, 5.755, 8.852], [6.605, 8.215, 6.806], [3.15, 3.108, 7.324], [6.627, 10.364, 8.374], [1.504, 2.949, 9.253], [10.481, 7.232, 6.962], [4.695, 1.208, 24.849], [6.49, 10.465, 23.081], [1.193, 7.929, 26.239], [1.19, 9.183, 24.655], [2.55, 2.492, 21.943], [6.441, 5.344, 25.138], [0.851, 7.619, 21.97], [1.195, 6.457, 24.851], [6.441, 3.97, 26.608], [8.189, 9.185, 24.656], [9.942, 5.346, 25.138], [4.694, 2.677, 26.24], [8.578, 3.009, 15.196], [9.628, 1.132, 21.094], [8.339, 3.835, 22.443], [8.224, 5.052, 20.788], [8.192, 6.46, 24.848], [7.718, 2.237, 21.248], [2.835, 4.995, 23.021], [1.196, 3.931, 24.659], [4.549, 1.118, 18.731], [2.612, 4.871, 18.126], [0.543, 0.674, 17.249], [1.285, 3.841, 22.534], [1.325, 9.44, 22.391], [2.944, 1.53, 26.666], [2.942, 3.97, 26.617], [9.934, 5.13, 22.946], [7.976, 9.183, 22.577], [9.938, 1.531, 26.666], [2.944, 6.781, 26.666], [8.459, 8.182, 17.218], [10.163, 2.483, 19.66], [4.185, 3.78, 15.089], [6.015, 8.197, 21.982], [6.442, 9.221, 26.614], [8.193, 1.213, 24.84], [4.692, 6.459, 24.847], [2.939, 10.4, 23.152], [9.94, 0.095, 25.139], [4.062, 3.171, 18.364], [6.441, 6.778, 26.665], [9.942, 6.781, 26.664], [4.698, 9.184, 24.653], [4.69, 3.932, 24.657], [2.942, 0.095, 25.138], [9.853, 10.202, 22.869], [6.654, 4.99, 22.903], [1.191, 1.208, 24.855], [4.678, 9.719, 22.381], [4.694, 7.929, 26.238], [0.994, 0.336, 20.958], [2.943, 9.222, 26.607], [8.192, 2.679, 26.235], [2.88, 0.682, 20.091], [3.444, 5.694, 15.733], [8.192, 3.937, 24.653], [6.447, 1.528, 26.663], [8.192, 7.929, 26.239], [9.941, 3.972, 26.61], [6.445, 0.092, 25.138], [6.004, 8.046, 15.886], [10.022, 2.557, 22.471], [9.992, 6.449, 21.217], [6.363, 1.334, 19.782], [3.168, 9.338, 21.002], [1.192, 2.68, 26.243], [5.565, 3.255, 19.796], [2.943, 5.342, 25.143], [9.937, 9.222, 26.611], [6.898, 6.894, 19.501], [3.024, 2.775, 13.857], [4.576, 3.631, 22.198], [0.761, 2.656, 17.193], [4.951, 5.652, 21.011], [3.698, 2.6, 16.545], [6.07, 3.318, 15.228], [2.13, 0.06, 18.349], [10.078, 7.131, 12.994], [2.42, 2.665, 19.409], [7.398, 4.856, 18.399], [0.785, 4.805, 20.665], [4.641, 9.509, 17.188], [8.386, 7.302, 22.163], [8.478, 9.055, 18.882], [7.7, 7.555, 15.551], [9.085, 0.682, 16.465], [6.742, 9.994, 18.746], [7.262, 4.332, 13.665], [2.474, 7.186, 14.598], [3.912, 7.373, 17.894], [6.532, 6.448, 21.269], [4.894, 0.855, 21.205], [7.562, 1.691, 16.263], [9.778, 10.355, 18.772], [4.232, 7.158, 13.135], [9.492, 7.711, 19.739], [7.279, 2.358, 18.05], [8.11, 5.69, 15.731], [1.372, 8.611, 13.546], [5.069, 4.896, 17.568], [0.773, 3.77, 18.964], [0.832, 6.556, 15.186], [8.18, 10.146, 20.811], [10.379, 4.343, 15.743], [1.244, 0.011, 15.533], [3.148, 8.513, 15.548], [6.248, 0.507, 15.925]]}, "structure_after_r2SCAN": {"cell_angstrom": [10.5, 10.5, 32.0], "elements": "O O O O O O O O O O Si O O Si O Si O Si Si Si O O Si O Si Si O O O O O O O O O Si Si Si Si O O O O Si Si Si Si O O O O O O Si O Si Si Si O Si Si O O O Si O O O O O O O O O Hf O O Hf O O O O Hf Hf O Hf Hf O O O O O O O Hf Hf Hf O O O Hf O O O O Hf O O O O O Hf Hf O O O O Hf O O O Hf Hf O O Hf Hf O O O Hf O Hf O O Hf Hf O Hf O Hf O O O La O O O O O La O La O La O Nb Nb O O La Nb O Nb O Nb O O O O O O O Nb O O La O O O", "tags": "111111010110011001101100110001111110100000001100101011010100010101000000212212122222111121121111122112211112221212222211212122112222211111212211111111111111111111111111111111111111", "positions_angstrom": [[4.741, 4.568, 13.086], [2.24, 5.712, 12.931], [9.331, 10.221, 11.108], [1.266, 0.477, 10.316], [9.947, 4.36, 10.783], [8.652, 8.46, 14.427], [4.453, 9.65, 7.095], [10.277, 0.316, 13.394], [8.537, 1.467, 6.647], [8.843, 6.783, 11.176], [3.759, 5.646, 12.381], [7.376, 3.233, 5.334], [0.946, 4.693, 7.336], [3.377, 1.533, 12.838], [5.888, 0.045, 10.896], [6.876, 3.673, 9.257], [5.668, 2.308, 6.859], [6.032, 0.106, 12.514], [1.758, 2.016, 10.576], [7.638, 4.477, 6.375], [7.444, 4.704, 10.352], [6.968, 2.125, 9.754], [7.037, 1.801, 6.119], [3.736, 7.984, 9.154], [1.167, 10.13, 13.943], [10.364, 10.292, 9.855], [4.227, 7.091, 6.748], [0.634, 2.072, 6.927], [2.06, 8.692, 7.229], [9.769, 4.622, 18.098], [2.457, 0.245, 13.176], [3.946, 5.831, 10.76], [8.974, 2.299, 12.155], [0.973, 2.659, 11.846], [6.856, 6.716, 13.43], [10.15, 5.696, 7.359], [5.74, 7.636, 12.718], [1.544, 3.213, 7.665], [5.978, 0.838, 9.506], [6.539, 0.26, 5.742], [0.088, 8.867, 9.061], [5.784, 6.479, 8.724], [7.687, 3.846, 7.873], [4.573, 2.698, 7.985], [3.532, 5.737, 17.421], [4.79, 6.972, 9.929], [0.469, 8.68, 7.479], [9.09, 5.178, 6.234], [5.741, 7.609, 11.078], [5.279, 3.87, 8.899], [4.972, 1.205, 13.044], [10.352, 9.984, 6.703], [3.233, 1.92, 11.243], [9.056, 0.678, 12.419], [9.738, 0.863, 8.834], [10.119, 3.468, 12.087], [5.798, 6.813, 7.117], [8.907, 5.491, 10.289], [4.536, 1.378, 8.941], [9.944, 0.983, 7.233], [3.575, 8.362, 7.565], [5.74, 9.175, 13.158], [6.461, 5.6, 6.288], [9.863, 4.458, 13.338], [6.073, 9.755, 6.958], [7.55, 0.464, 12.961], [9.519, 5.755, 8.852], [6.605, 8.215, 6.806], [3.15, 3.108, 7.324], [6.627, 10.364, 8.374], [1.504, 2.949, 9.253], [10.481, 7.232, 6.962], [4.527, 0.894, 24.856], [6.328, 10.206, 23.086], [1.025, 7.615, 26.245], [1.022, 8.869, 24.662], [2.361, 2.211, 21.887], [6.273, 5.03, 25.145], [0.694, 7.353, 21.981], [1.027, 6.144, 24.857], [6.273, 3.656, 26.615], [8.021, 8.871, 24.662], [9.774, 5.032, 25.145], [4.526, 2.363, 26.247], [8.509, 2.849, 15.21], [9.463, 0.874, 21.076], [8.176, 3.564, 22.456], [8.057, 4.793, 20.816], [8.024, 6.146, 24.855], [7.544, 2.002, 21.22], [2.667, 4.682, 23.026], [1.028, 3.618, 24.665], [4.377, 0.942, 18.719], [2.395, 4.714, 18.091], [0.393, 0.501, 17.245], [1.105, 3.565, 22.526], [1.157, 9.178, 22.388], [2.776, 1.216, 26.673], [2.774, 3.657, 26.623], [9.767, 4.854, 22.95], [7.807, 8.924, 22.585], [9.77, 1.217, 26.672], [2.776, 6.467, 26.673], [8.33, 7.977, 17.256], [10.019, 2.26, 19.677], [4.106, 3.696, 15.086], [5.836, 7.954, 22.0], [6.274, 8.907, 26.62], [8.025, 0.899, 24.846], [4.524, 6.146, 24.854], [2.772, 10.12, 23.159], [9.772, -0.219, 25.146], [3.881, 2.99, 18.325], [6.273, 6.465, 26.672], [9.774, 6.467, 26.671], [4.53, 8.87, 24.66], [4.522, 3.618, 24.664], [2.774, -0.219, 25.145], [9.684, 9.923, 22.874], [6.48, 4.703, 22.918], [1.023, 0.894, 24.862], [4.513, 9.497, 22.361], [4.526, 7.615, 26.245], [0.822, 0.087, 20.976], [2.775, 8.908, 26.614], [8.024, 2.365, 26.241], [2.694, 0.526, 20.138], [3.288, 5.57, 15.717], [8.024, 3.623, 24.659], [6.279, 1.214, 26.67], [8.024, 7.616, 26.246], [9.773, 3.659, 26.616], [6.277, -0.222, 25.144], [5.868, 7.848, 15.892], [9.852, 2.286, 22.465], [9.819, 6.208, 21.231], [6.191, 1.113, 19.75], [3.021, 9.145, 20.978], [1.024, 2.367, 26.249], [5.449, 3.073, 19.716], [2.775, 5.029, 25.15], [9.769, 8.908, 26.617], [6.694, 6.621, 19.553], [2.959, 2.704, 13.836], [4.416, 3.358, 22.207], [0.589, 2.48, 17.199], [4.772, 5.384, 21.05], [3.557, 2.478, 16.492], [5.992, 3.242, 15.254], [1.932, -0.067, 18.38], [9.868, 7.088, 13.114], [2.264, 2.507, 19.394], [7.189, 4.54, 18.53], [0.616, 4.573, 20.683], [4.496, 9.337, 17.167], [8.209, 7.032, 22.201], [8.332, 8.869, 18.906], [7.592, 7.465, 15.548], [8.936, 0.442, 16.45], [6.578, 9.776, 18.747], [7.215, 4.218, 13.67], [2.368, 7.081, 14.54], [3.687, 7.226, 17.879], [6.347, 6.201, 21.316], [4.73, 0.675, 21.212], [7.459, 1.503, 16.224], [9.617, 10.182, 18.793], [4.225, 7.095, 13.116], [9.304, 7.519, 19.79], [7.162, 2.098, 18.031], [8.17, 5.632, 15.496], [1.231, 8.532, 13.51], [4.866, 4.743, 17.566], [0.593, 3.574, 18.965], [0.738, 6.469, 15.171], [8.007, 9.897, 20.822], [10.274, 4.258, 15.764], [1.143, -0.108, 15.525], [3.083, 8.411, 15.454], [6.113, 0.366, 15.865]]}, "run_times": ["melt and quench of 2 cells with the learned potential PET-MAD, 64 runs (180 atoms): 2,250 to 5,180 s each on 4 vCPUs (AMD EPYC, Intel Xeon).", "r²SCAN relaxation, 128 runs (180 atoms): 137 to 967 s each on 16 vCPUs (AMD EPYC, Intel Xeon).", "HSE06 single point, 4 runs (180 atoms): 591 to 1,078 s each on 16 vCPUs (AMD EPYC, Intel Xeon)."]}